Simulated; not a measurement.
{"material": "amorphous SiO₂/largely crystalline HfO₂ with an oxide layer of 50% Ba and 50% Pa", "family": "dipole layers between amorphous silica and largely crystalline hafnia", "design": {"dopant": "Ba", "codopant": "Pa", "share": 50}, "added_cations_1e14_per_cm2": {"Ba": 3.63, "Pa": 3.63}, "method": "Learned potentials made this structure. NEP89 quenched the two films, and PET-MAD relaxed them, and then, with every mass set to 25 u, melted the middle of the stack at 5000 K, held it at 3200 K for 4.5 ps, cooled it to 1400 K in 9 ps and then to 100 K, and relaxed it. r²SCAN at 500 eV (PAW, Γ point, dipole correction) then relaxed it for up to 12 steps, towards 0.12 eV/Å. Atoms tagged 0 stayed where the potentials put them, and those tagged 2 moved as one body. The undoped stacks' and crystalline oxides' values were calculated beforehand in the DFT code, with the same PAW files. A threshold shift is the vacuum step of a blank, which is the same stack with a layer of HfO₂, less this stack's.", "check_against_measurements": "This method missed its check: for six elements, differences between mean shifts were 0.32 V off, where 0.25 was allowed and predicting no change gives 0.44. That supports a large change's direction, and not its size. The other quantities are unchecked. No measured shift was compared for Ba. No measured shift was compared for Pa.", "limits": "There is no silicon channel, gate metal or fixed charge, and the layer was put at the interface by hand. The potentials have no explicit long-range electrostatics. PET-MAD's energies favour large dipoles more than r²SCAN's do, so it probably exaggerates differences between layers. The slab's free faces can set its gap. The melt's height is fixed by an assumed volume for each oxide, which the added thickness mostly repeats.", "note": "This is one small glass. Its step scatters from glass to glass by 0.6 to 1.2 V, depending on the layer, so only the mean of many is a prediction. A state's shares are as the DFT code divides it among the atoms, and another division would give other shares.", "zero_of_the_shifts": "The blank only adds HfO₂ to HfO₂, which should shift nothing, yet its vacuum step lies 0.26 ± 0.05 V from that of the stack with no layer, for an unknown cause. So the zero of these shifts is unsure by about that much, and those from the blank were mostly more negative than the measured ones.", "threshold_shift_of_all_cells_V": {"mean": -0.665, "standard_error": 0.073, "cells": 128, "mean_from_the_stack_with_no_layer": -0.401}, "r2SCAN": {"vacuum_step_hafnia_less_silica_eV": -1.43, "slab_gap_eV": 2.394, "highest_filled_state_shares": {"O": 0.93, "Si": 0.04, "Hf": 0.0, "Pa": 0.0, "Ba": 0.02}, "lowest_empty_state_shares": {"O": 0.13, "Si": 0.0, "Hf": 0.01, "Pa": 0.85, "Ba": 0.0}, "threshold_shift_V": 0.461, "largest_force_left_eV_per_angstrom": 0.051, "dopants": {"Ba": {"effective_coordination_number": 4.69, "oxygen_bond_angstrom": 2.691, "share_of_its_oxygens_on_Si": 0.56, "share_of_its_oxygens_on_Hf": 0.44}, "Pa": {"effective_coordination_number": 5.56, "oxygen_bond_angstrom": 2.192, "share_of_its_oxygens_on_Si": 0.19, "share_of_its_oxygens_on_Hf": 0.71}}, "Si_O_Si_bridges": 42, "oxygens_on_one_Si": 12, "O_O_bonds": 0}, "structure_from_the_learned_potentials": {"cell_angstrom": [10.5, 10.5, 30.0], "elements": "O O O Si O O Si O O Si Si Si O O Si Si O Si O Si O Si Si Si O O Si O Si O O O Si Si O O Si O O Si O O Si O O O O O O O O O O Si O Si Si O O Si O O O O O O O O Si O O O O Hf Hf O O O O O O O O Hf Hf O O Hf O O O Hf O O O O Hf Hf O O O O Hf O Hf O O O Hf O Hf Hf O O O O O Hf Hf Hf O O O Hf Hf O O Hf O Hf O O O Hf O Hf O O O O Hf O Hf O O O Pa Ba Ba O O O Pa O O O O Pa Ba O O O Ba Pa O O", "tags": "0110111100111100010000100000110111010111101111010000110011100111100010102121122122212112121111111122221112222122121112211221221112222211211222111111111111111111111111", "positions_angstrom": [[9.99, 1.163, 5.42], [7.354, 1.258, 10.964], [4.308, 8.229, 13.873], [6.334, 0.602, 7.21], [10.223, 8.325, 9.403], [8.171, 5.699, 12.367], [6.764, 5.909, 11.639], [0.795, 9.814, 11.14], [8.33, 4.993, 7.912], [7.31, 4.896, 9.176], [0.023, 1.803, 9.345], [4.437, 8.894, 9.886], [8.303, 9.376, 10.783], [9.813, 2.592, 10.579], [10.016, 8.405, 7.8], [2.273, 7.023, 7.03], [2.165, 5.665, 6.132], [8.793, 8.04, 14.48], [5.89, 4.426, 8.496], [10.462, 2.546, 6.209], [2.137, 4.033, 8.201], [7.879, 7.685, 5.986], [4.045, 4.585, 11.845], [8.198, 4.75, 6.295], [9.816, 9.944, 7.299], [5.176, 10.099, 6.658], [4.969, 8.501, 6.88], [7.59, 0.715, 6.191], [8.282, 2.628, 11.17], [7.074, 6.221, 10.057], [8.616, 7.689, 7.424], [3.566, 3.241, 12.601], [0.613, 3.44, 14.225], [9.87, 9.606, 10.332], [2.608, 6.528, 8.555], [7.662, 3.734, 10.202], [9.007, 10.452, 5.974], [1.328, 2.092, 13.582], [3.413, 4.725, 10.381], [7.135, 10.36, 10.168], [2.909, 0.759, 11.901], [3.49, 7.952, 6.435], [4.392, 7.364, 12.532], [9.553, 8.534, 13.211], [9.662, 0.439, 9.477], [3.791, 1.138, 14.268], [8.546, 9.016, 5.223], [8.04, 8.13, 18.791], [6.987, 0.029, 8.575], [0.841, 7.789, 7.079], [8.214, 6.169, 5.452], [1.482, 3.083, 5.848], [5.987, 7.181, 12.259], [2.901, 1.845, 13.145], [6.249, 7.796, 6.142], [5.566, 3.624, 7.097], [2.174, 5.159, 9.381], [7.159, 8.182, 14.511], [1.551, 1.45, 9.746], [2.477, 4.132, 6.616], [10.492, 2.224, 7.792], [3.854, 7.953, 11.091], [5.685, 9.725, 10.624], [3.159, 9.893, 9.662], [5.671, 4.678, 11.77], [5.664, 2.043, 7.41], [4.088, 3.887, 6.469], [4.992, 8.235, 8.468], [2.111, 0.212, 10.621], [6.736, 4.058, 6.049], [0.829, 5.348, 10.148], [9.41, 3.754, 5.865], [3.644, 0.385, 22.763], [8.546, 0.365, 20.565], [2.232, 5.642, 23.248], [9.789, 1.586, 19.456], [2.589, 7.31, 19.216], [8.852, 2.143, 24.728], [8.854, 9.139, 24.729], [7.18, 6.141, 17.27], [1.116, 0.392, 22.963], [6.368, 3.893, 22.964], [0.794, 9.143, 24.775], [6.445, 5.527, 19.137], [10.148, 0.391, 24.355], [2.451, 2.11, 21.085], [2.531, 5.575, 21.132], [2.232, 9.142, 23.249], [4.958, 9.21, 20.529], [8.853, 5.643, 24.73], [5.55, 8.658, 16.812], [8.767, 3.83, 20.546], [7.801, 2.177, 21.189], [2.544, 9.122, 21.175], [7.805, 5.676, 20.956], [9.174, 8.822, 15.914], [3.997, 7.324, 20.656], [3.744, 0.354, 20.518], [8.896, 7.386, 22.771], [3.602, 9.139, 24.721], [8.896, 0.387, 22.772], [0.794, 2.143, 24.776], [1.23, 8.86, 19.616], [2.073, 0.262, 19.224], [1.156, 5.644, 19.494], [6.368, 0.394, 22.963], [3.643, 3.889, 22.765], [1.115, 3.892, 22.96], [4.896, 7.392, 24.35], [0.21, 3.916, 20.217], [7.484, 9.143, 23.256], [2.23, 2.143, 23.248], [7.612, 9.095, 21.178], [6.042, 2.142, 24.777], [5.108, 5.539, 20.894], [4.15, 5.705, 16.284], [5.398, 7.24, 19.108], [4.895, 0.391, 24.349], [10.148, 3.891, 24.354], [8.495, 4.51, 13.956], [4.113, 2.461, 16.911], [1.117, 7.391, 22.962], [6.369, 7.393, 22.965], [3.909, 3.933, 20.646], [4.896, 3.891, 24.349], [6.042, 5.641, 24.777], [9.157, 6.458, 14.993], [6.087, 9.117, 18.717], [4.977, 4.268, 18.702], [7.482, 2.143, 23.255], [3.601, 2.14, 24.719], [3.603, 5.643, 24.72], [0.796, 5.641, 24.775], [10.148, 7.391, 24.354], [9.469, 5.898, 19.015], [8.899, 7.567, 20.596], [3.645, 7.387, 22.764], [4.91, 2.122, 20.305], [6.866, 1.775, 16.556], [8.893, 3.89, 22.772], [7.483, 5.642, 23.257], [6.042, 9.144, 24.776], [1.185, 2.201, 19.384], [10.001, 9.481, 20.399], [3.602, 5.934, 12.713], [1.16, 5.513, 17.473], [5.776, 6.828, 15.594], [3.098, 0.084, 16.487], [5.938, 10.375, 13.502], [1.862, 4.098, 15.016], [0.433, 8.383, 17.823], [7.542, 3.73, 18.971], [2.776, 4.116, 16.893], [0.364, 7.197, 20.557], [10.479, 4.522, 13.214], [9.757, 3.141, 15.114], [6.675, 5.179, 14.68], [5.898, 2.142, 18.224], [9.32, 1.084, 16.692], [1.344, 2.303, 17.403], [8.127, 2.92, 12.736], [7.315, 0.323, 18.962], [0.537, 6.722, 12.093], [9.371, 7.073, 17.245], [4.685, 0.207, 18.52], [2.49, 3.923, 19.172]]}, "structure_after_r2SCAN": {"cell_angstrom": [10.5, 10.5, 30.0], "elements": "O O O Si O O Si O O Si Si Si O O Si Si O Si O Si O Si Si Si O O Si O Si O O O Si Si O O Si O O Si O O Si O O O O O O O O O O Si O Si Si O O Si O O O O O O O O Si O O O O Hf Hf O O O O O O O O Hf Hf O O Hf O O O Hf O O O O Hf Hf O O O O Hf O Hf O O O Hf O Hf Hf O O O O O Hf Hf Hf O O O Hf Hf O O Hf O Hf O O O Hf O Hf O O O O Hf O Hf O O O Pa Ba Ba O O O Pa O O O O Pa Ba O O O Ba Pa O O", "tags": "0110111100111100010000100000110111010111101111010000110011100111100010102121122122212112121111111122221112222122121112211221221112222211211222111111111111111111111111", "positions_angstrom": [[9.99, 1.163, 5.42], [7.416, 1.283, 10.987], [4.518, 8.233, 13.907], [6.334, 0.602, 7.21], [10.239, 8.34, 9.401], [8.326, 5.735, 12.321], [6.9, 5.94, 11.631], [0.872, 9.83, 11.106], [8.33, 4.993, 7.912], [7.31, 4.896, 9.176], [0.069, 1.82, 9.344], [4.492, 8.919, 9.891], [8.343, 9.402, 10.791], [9.876, 2.626, 10.573], [10.016, 8.405, 7.8], [2.273, 7.023, 7.03], [2.165, 5.665, 6.132], [9.069, 8.162, 14.415], [5.89, 4.426, 8.496], [10.462, 2.546, 6.209], [2.137, 4.033, 8.201], [7.879, 7.685, 5.986], [4.178, 4.626, 11.788], [8.198, 4.75, 6.295], [9.816, 9.944, 7.299], [5.176, 10.099, 6.658], [4.969, 8.501, 6.88], [7.59, 0.715, 6.191], [8.354, 2.663, 11.17], [7.13, 6.238, 10.038], [8.616, 7.689, 7.424], [3.7, 3.263, 12.497], [0.854, 3.548, 14.223], [9.918, 9.621, 10.346], [2.608, 6.528, 8.555], [7.69, 3.724, 10.182], [9.007, 10.452, 5.974], [1.502, 2.177, 13.565], [3.553, 4.782, 10.322], [7.189, 10.392, 10.162], [2.986, 0.775, 11.865], [3.49, 7.952, 6.435], [4.538, 7.387, 12.546], [9.83, 8.647, 13.142], [9.706, 0.456, 9.494], [3.985, 1.203, 14.183], [8.546, 9.016, 5.223], [8.496, 8.276, 18.751], [6.987, 0.029, 8.575], [0.841, 7.789, 7.079], [8.214, 6.169, 5.452], [1.482, 3.083, 5.848], [6.126, 7.212, 12.255], [3.048, 1.882, 13.078], [6.249, 7.796, 6.142], [5.566, 3.624, 7.097], [2.243, 5.149, 9.385], [7.434, 8.309, 14.402], [1.604, 1.47, 9.719], [2.477, 4.132, 6.616], [10.492, 2.224, 7.792], [3.948, 7.995, 11.131], [5.737, 9.758, 10.627], [3.215, 9.904, 9.644], [5.804, 4.713, 11.776], [5.664, 2.043, 7.41], [4.088, 3.887, 6.469], [4.992, 8.235, 8.468], [2.171, 0.237, 10.59], [6.736, 4.058, 6.049], [0.938, 5.307, 10.223], [9.41, 3.754, 5.865], [4.159, 0.562, 22.717], [9.006, 0.54, 20.532], [2.746, 5.818, 23.202], [10.253, 1.841, 19.501], [3.055, 7.508, 19.144], [9.367, 2.32, 24.682], [9.369, 9.316, 24.683], [7.627, 6.345, 17.236], [1.631, 0.569, 22.917], [6.882, 4.07, 22.917], [1.309, 9.319, 24.729], [6.941, 5.723, 19.136], [10.663, 0.568, 24.309], [2.927, 2.306, 21.036], [3.019, 5.764, 21.071], [2.747, 9.318, 23.203], [5.437, 9.389, 20.483], [9.368, 5.82, 24.684], [5.97, 8.867, 16.781], [9.26, 3.965, 20.501], [8.245, 2.347, 21.145], [3.019, 9.299, 21.113], [8.309, 5.84, 20.913], [9.453, 8.932, 15.857], [4.46, 7.512, 20.6], [4.225, 0.538, 20.47], [9.41, 7.563, 22.725], [4.117, 9.316, 24.675], [9.411, 0.564, 22.726], [1.309, 2.319, 24.73], [1.696, 9.056, 19.542], [2.536, 0.459, 19.175], [1.619, 5.851, 19.443], [6.883, 0.571, 22.917], [4.158, 4.066, 22.719], [1.63, 4.068, 22.914], [5.41, 7.568, 24.304], [0.702, 4.135, 20.192], [7.999, 9.32, 23.21], [2.745, 2.32, 23.202], [8.098, 9.269, 21.128], [6.557, 2.319, 24.73], [5.595, 5.732, 20.859], [4.51, 5.903, 16.273], [5.855, 7.419, 19.057], [5.41, 0.568, 24.303], [10.663, 4.068, 24.308], [8.72, 4.588, 13.921], [4.56, 2.658, 16.914], [1.632, 7.568, 22.916], [6.884, 7.57, 22.919], [4.39, 4.128, 20.593], [5.41, 4.068, 24.303], [6.557, 5.818, 24.731], [9.436, 6.596, 14.941], [6.557, 9.295, 18.68], [5.491, 4.43, 18.694], [7.997, 2.32, 23.209], [4.116, 2.317, 24.673], [4.118, 5.82, 24.674], [1.31, 5.817, 24.729], [10.663, 7.568, 24.308], [9.968, 6.138, 18.985], [9.403, 7.748, 20.548], [4.16, 7.564, 22.718], [5.376, 2.305, 20.291], [7.35, 1.995, 16.57], [9.408, 4.067, 22.726], [7.998, 5.819, 23.211], [6.557, 9.321, 24.73], [1.658, 2.413, 19.361], [10.465, 9.676, 20.31], [3.734, 5.959, 12.686], [1.596, 5.685, 17.427], [6.127, 7.0, 15.591], [3.526, 0.264, 16.504], [6.127, 10.435, 13.398], [2.125, 4.17, 15.018], [0.81, 8.576, 17.777], [8.043, 3.93, 18.926], [3.178, 4.281, 16.825], [0.871, 7.41, 20.53], [10.716, 4.638, 13.218], [10.002, 3.253, 15.113], [6.97, 5.31, 14.716], [6.367, 2.352, 18.21], [9.751, 1.173, 16.714], [1.777, 2.484, 17.379], [8.265, 2.988, 12.74], [7.812, 0.499, 18.899], [0.84, 6.829, 12.065], [9.782, 7.221, 17.177], [5.18, 0.417, 18.511], [2.965, 4.129, 19.089]]}, "run_times": ["melt and quench of 2 cells with the learned potential PET-MAD, 64 runs (166 atoms): 2,533 to 7,048 s each on 4 vCPUs (AMD EPYC, Intel Xeon).", "r²SCAN relaxation, 128 runs (166 atoms): 292 to 1,799 s each on 16 vCPUs (AMD EPYC, Intel Xeon).", "HSE06 single point, 4 runs (166 atoms): 450 to 884 s each on 16 vCPUs (AMD EPYC, Intel Xeon)."]}